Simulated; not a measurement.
{"formula": "TaO2", "space_group": "Pbca", "property": "optical response and colour of a metal", "method": {"name": "r²SCAN", "program": "dft", "known_error": "In our tests on 21 metals, its reflectance near 633 nm missed the measured one by 4 percentage points in the median, but by 19 to 28 in copper, TiN and AuAl₂, and in an earlier test by 38 in VN."}, "notes": ["The spectrum is that of independent particles, without local fields or spin–orbit coupling. The free electrons' damping isn't calculated, but taken as 0.1 eV. The transitions between bands are smeared by 0.1 eV, and their lifetimes, which would smooth peaks and dips, are left out.", "A reflectance is a flat surface's at normal incidence, and the colour is that of its mirror reflection in daylight. They and ε are means over polarisations. The film is free-standing and has that mean ε, and the sunlight is AM1.5G. The sphere is far smaller than the wavelength, and a value for a range is a mean over photon energy."], "caution": "Some of these results are doubtful; see the notes after them.", "structure": {"cell": {"a": 5.293, "b": 9.224, "c": 5.696}, "sites": [["Ta", "8c", 0.0934, 0.1207, 0.111], ["O", "8c", 0.0707, 0.7417, 0.1083], ["O", "8c", 0.2543, 0.5027, 0.3606]], "relaxed_in": "r²SCAN", "starting_structure": "a guess, made by putting other elements into another crystal's structure, and relaxing or resizing it with learned potentials"}, "values": {"unscreened_plasma_energy_of_free_electrons_eV": null, "polarisation_of_plasmon_and_onset": "none, as they are those of the mean ε", "lowest_plasmon_eV": null, "interband_onset_eV": null, "reflectance_percent": {"450 nm": 25, "550 nm": 36, "633 nm": 45, "650 nm": 45}, "permittivity_at_633_nm": {"ε1": 6.3, "ε2": 16}, "interband_ε2": {"0.5 eV": 2.6, "0.75 eV": 2.2, "1 eV": 2.0, "1.25 eV": 2.9, "1.5 eV": 3.9, "2 eV": 14, "3 eV": 5.6, "5 eV": 2.5}, "colour_CIELAB": {"L*": 67, "a*": 1, "b*": 14, "C*": 14}, "sunlight_absorbed_by_an_opaque_piece_percent": 65, "daylight_through_a_10_nm_film_percent": 41, "width_of_hyperbolic_range_eV": 0.0, "absorption_of_a_small_sphere_in_water_um2_per_um3": {"400 to 700 nm": 17, "700 to 1350 nm": 1.7}, "mean_interband_ε2_from_800_to_2500_nm": 2.6}, "ground_state": {"method": "r²SCAN", "program": "dft", "energy_above_hull_meV_per_atom": 50, "magnetic_order": "none"}, "notes_on_the_results": {"notes": ["In this method it is a semimetal, whose few free carriers depend on how the Fermi level is smeared. Their plasma energy comes out about 0.4 eV (0.3 along a, 0.5 along b and 0.3 along c), which is too rough to count as a value, and the plasmon gets none either.", "Up to 8 eV, the mean ε₂ of the transitions between bands has local peaks of 17 at 1.9 eV and 5.2 at 6.2 eV. It is already over 1 at 0.3 eV, the lowest energy that is looked at, so no onset is given.", "At 633 nm, depending on the polarisation, it reflects 45% along a, 40% along b and 50% along c, a contrast of 10 points.", "Between 0.5 and 5 eV, a small sphere of it in water absorbs with its most prominent peak at 4.08 eV, where its cross-section for each volume is 40 μm² per μm³ and ε is 0.54 + 3.2i for the polarisation that absorbs most. The sphere's plasmon needs ε₁ near −3.5 and a small ε₂.", "From 4.26 eV to 4.57 eV, ε₁ is negative for one polarisation and positive for another. But to count as hyperbolic it has to be larger in size than ε₂ in both, and no such range is 0.05 eV wide. Within that stretch it comes nearest at 4.44 eV, where ε is 2.7 + 0.82i along a, −0.70 + 4.4i along b and 4.4 + 2.9i along c.", "The remaining notes are on the crystal's structure and ground state.", "Another structure of this formula, in space group I4_1/a, lies 11 meV per atom below the crystal.", "The ground state's bands, in r²SCAN, touch or overlap only slightly, and that functional can close a real gap.", "Spin–orbit coupling takes the ground state's density of states at the Fermi level from 0.05 to 0.01 per eV per atom."]}, "run_times": {"this_property": ["r²SCAN single point with independent-particle optics (24 atoms, 216 k-points, 130 empty bands): 27 min on 16 vCPUs (AMD EPYC)."]}}